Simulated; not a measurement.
{"formula": "KMn(SO4)2", "space_group": "P-1", "property": "magnetocrystalline anisotropy and orbital moments", "method": {"name": "r²SCAN with spin–orbit coupling, in the projected form, by second variation", "program": "dft", "known_error": "Our tests hardly cover such a crystal, and so don't give its error. r²SCAN has no unique form for spins that can tilt. On 60 random magnets with small cells, in the DFT code but with older PAW data and coarser k-meshes, the spin–orbit part in its multicollinear form, which we trust less, differed from the projected form's by a median of 21%, and had the other sign for 6. In the projected form, second variation came within 10% of self-consistent runs for 56 of the 58 of those that had both."}, "notes": ["These values belong to the calculated collinear order, which may well not be the real one, and another order would have others.", "The anisotropy field is 2K/M, the magnetic hardness is √(K/μ₀M²), and the bound on the energy product is for a coercivity as large as that field.", "None of the insulators with first-row d³ or high-spin d⁵ ions that we set against measurement had a measured anisotropy over 0.3 meV per magnetic atom. Where the calculated one was larger, PBE and r²SCAN have differed by as much as a factor of two or three.", "The anisotropy is for 0 K, and includes the dipolar energy. We haven't tested the orbital moments against measurements.", "An element's sites are numbered as they come in the structure.", "The remaining notes are on the crystal's structure and ground state.", "In our tests on oxides, the gap in r²SCAN with a U missed measured ones by 0.5 eV on average, and was about as often too wide as too narrow.", "r²SCAN+U can choose the wrong magnetic order, or give one to a crystal that really has none."], "caution": "Some of these results are doubtful; see the notes after them.", "structure": {"cell": {"a": 4.678, "b": 4.873, "c": 7.896, "alpha": 82.94, "beta": 85.67, "gamma": 66.69}, "sites": [["K", "1a", 0, 0, 0], ["Mn", "1b", 0, 0, 0.5], ["S", "2i", 0.3803, 0.3698, 0.2969], ["O", "2i", 0.2372, 0.2434, 0.4448], ["O", "2i", 0.2701, 0.7895, 0.6884], ["O", "2i", 0.293, 0.6895, 0.3155], ["O", "2i", 0.3008, 0.3228, 0.1324]], "relaxed_in": "r²SCAN+U (U = 1.7 eV on Mn)", "starting_structure": "a calculated one from the Open Quantum Materials Database"}, "values": {"anisotropy_constant_MJ_per_m3": 0.66, "anisotropy_energy_meV_per_magnetic_atom": 0.68, "easy_axis": "[−0.76 1 0.53]", "hard_axis": "[1 −0.79 0.61]", "direction_is_clear_of_the_known_error": null, "anisotropy_field_T": 5.8, "magnetic_hardness_parameter": 3.21, "bound_on_the_energy_product_kJ_per_m3": 16, "spin_magnetisation_T": 0.28, "orbital_moments_μB": {"spins along [−0.76 1 0.53]": {"Mn": -0.025}, "spins along [1 0.84 −0.29]": {"Mn": -0.004}}}, "ground_state": {"method": "r²SCAN+U", "program": "dft", "energy_above_hull_meV_per_atom": 0, "magnetic_order": "ferromagnetic", "kind_of_order_is_decided_in_this_method": false}, "notes_on_the_results": {"notes": ["These values may be far off, even in sign, since it is an insulator whose Mn has 4 of one spin's d orbitals, and none of the other's, over 80% full.", "Spin–orbit coupling is added to the collinear state by second variation. In r²SCAN the spin moments within atomic spheres are Mn 3.32, O3 0.03 μB. This calculation leaves out the U, so its moments and gap differ from the ground state's. Without spin–orbit coupling, and on a rough k-mesh, the gap is about 1.1 eV.", "The easiest direction comes out as [−0.76 1 0.53]. Spins along [1 0.84 −0.29] cost 0.68 meV per magnetic atom more, and along [1 −0.79 0.61], the hardest, 0.74. The barrier between the first two is K = 0.66 MJ/m³.", "In meV per magnetic atom, the energy along [1 0.84 −0.29] less that along [−0.76 1 0.53] is made of +0.69 from spin–orbit coupling in second variation and −0.01 from the dipolar fields between the atoms (without a sample's shape). Half the change in each element's spin–orbit energy is K +0.00, Mn +0.71, S +0.00, O −0.02. That splits what two elements cause together equally between them, and would add up to the first part if second order were exact.", "Orbital moments are means over a site's atoms, projected on orthogonalised (Löwdin) atomic orbitals, in second variation, and positive where parallel to the atom's spin.", "The dipolar part is summed over the spin density of the run without spin–orbit coupling. It leaves out each atom's field on itself, taking an atom to be all the points that lie nearest to it. With touching spheres as the atoms, it would be +0.01 meV per magnetic atom, in place of −0.01.", "In its projected form, r²SCAN sees the spin density only along the direction that is being tested, so a tilt of the spins away from that direction has no exchange field.", "The finest k-mesh has 600 points, with a smearing of 0.05 eV. The directions are compared by their free energies at that smearing. The PAW data and the cutoff, of 594 eV, are the defaults of the DFT code.", "The remaining notes are on the crystal's structure and ground state.", "The magnetic order is undecided, since the lowest states are too close to rank with confidence."]}, "run_times": {"this_property": ["r²SCAN single point (12 atoms, 75 k-points, spin-polarised): 21 s on 4 vCPUs (Intel Xeon).", "NumPy and SciPy, dipolar sum over the spin density: 7 s on 4 vCPUs (Intel Xeon).", "r²SCAN single point with force-theorem magnetic anisotropy, continued from the converged state (12 atoms, 75 k-points, 600-point k-mesh for the non-self-consistent bands, spin-polarised): 2.5 min on 4 vCPUs (Intel Xeon).", "Together these used 12 vCPU-minutes."]}}